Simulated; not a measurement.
{"formula": "La2MnIr3", "space_group": "R-3m", "property": "electric field gradients and quadrupole couplings", "method": {"name": "r²SCAN", "program": "dft", "known_error": "These runs use the DFT code's usual PAW data, as the ground state did."}, "notes": ["The gradients are for atoms at rest. Vzz is the tensor's principal value of largest size. A coupling is the size of eQVzz/h, for the isotope's tabulated quadrupole moment Q (Stone, IAEA, INDC(NDS)-0833, 2021).", "Spin–orbit coupling is left out, which can move the gradients at and beside Ir. In our tests it moved some heavy elements' by next to nothing, and Bi's in Bi₂Se₃ by over half.", "The remaining notes are on the crystal's structure and ground state.", "r²SCAN can give a metal moments that are too large, or that the real one lacks, and can choose the wrong order."], "caution": "Some of these results are doubtful; see the notes after them.", "values": {"sites": {"La": {"Vzz_1e21_V_per_m2": 4.03, "asymmetry": 0.04, "isotope": "139La", "quadrupole_coupling_size_MHz": 20.1, "highest_NQR_line_MHz": 4.3}, "Mn": {"Vzz_1e21_V_per_m2": -6.5, "asymmetry": 0.02, "isotope": "55Mn", "quadrupole_coupling_size_MHz": 51.9, "highest_NQR_line_MHz": 15.6}, "Ir": {"Vzz_1e21_V_per_m2": -26.1, "asymmetry": 0.95, "isotope": "191Ir", "quadrupole_coupling_size_MHz": 516, "highest_NQR_line_MHz": 294}}}, "structure": {"cell": {"a": 5.659, "c": 12.402}, "sites": [["La", "6c", 0, 0, 0.3731], ["Mn", "3a", 0, 0, 0], ["Ir", "9d", 0.5, 0, 0.5]], "relaxed_in": "r²SCAN", "starting_structure": "a guess, made by putting other elements into another crystal's structure, and relaxing or resizing it with learned potentials"}, "ground_state": {"method": "r²SCAN", "program": "dft", "energy_above_hull_meV_per_atom": 0, "magnetic_order": "antiferromagnetic"}, "notes_on_the_results": {"notes": ["By Löwdin's projections in the DFT code, Ir's d orbitals hold 8.06 electrons, and dxy + dx²−y² − (dxz + dyz)/2 − dz² is +0.18, with z along the axis of Vzz. These counts move charge from anions to cations, so they compare only between sites with like neighbours, and to about 0.03 electron. A positive imbalance makes Vzz more positive, but uneven p orbitals, which aren't counted, often outweigh it.", "The gradient at Ir is less sure than the known error says.", "At La and Mn, a coarser mesh of k-points may change the gradient by up to a quarter, or by 0.04 × 10²¹ V/m² where it is small.", "The gradients are those of the magnetic state, whose order, uneven filling of the orbitals or slight distortion can give a site a gradient or an asymmetry that the structure's symmetry forbids. Where it makes a site's atoms differ, the largest is given. Vzz runs from ±25.2 to 26.1 at Ir. An NQR line leaves out the hyperfine field of that order, which would split it.", "Where the asymmetry is near 1, Vzz's sign and axis say little.", "The remaining notes are on the crystal's structure and ground state.", "In its magnetic order, a distortion strains the crystal by up to 0.3%, which is averaged out in the structure that is given."]}, "run_times": {"this_property": ["r²SCAN single point with electric field gradients (12 atoms, 792 k-points, spin-polarised): 5.1 min on 16 vCPUs (Intel Xeon).", "r²SCAN single point with electric field gradients on a coarser k-mesh as a check (12 atoms, 400 k-points, spin-polarised): 72 s on 16 vCPUs (Intel Xeon).", "r²SCAN single point (12 atoms, 392 k-points, spin-polarised): 62 s on 16 vCPUs (AMD EPYC).", "Together these used 2.0 vCPU-hours."]}}